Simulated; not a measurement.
{"material": "amorphous SiO₂/largely crystalline HfO₂ with an oxide layer of 50% Ca and 50% Zr", "family": "dipole layers between amorphous silica and largely crystalline hafnia", "design": {"dopant": "Zr", "codopant": "Ca", "share": 50}, "added_cations_1e14_per_cm2": {"Ca": 3.63, "Zr": 3.63}, "method": "Learned potentials made this structure. NEP89 quenched the two films, and PET-MAD relaxed them, and then, with every mass set to 25 u, melted the middle of the stack at 5000 K, held it at 3200 K for 4.5 ps, cooled it to 1400 K in 9 ps and then to 100 K, and relaxed it. r²SCAN at 500 eV (PAW, Γ point, dipole correction) then relaxed it for up to 12 steps, towards 0.12 eV/Å. Atoms tagged 0 stayed where the potentials put them, and those tagged 2 moved as one body. The undoped stacks' and crystalline oxides' values were calculated beforehand in the DFT code, with the same PAW files. A threshold shift is the vacuum step of a blank, which is the same stack with a layer of HfO₂, less this stack's.", "check_against_measurements": "This method missed its check: for six elements, differences between mean shifts were 0.32 V off, where 0.25 was allowed and predicting no change gives 0.44. That supports a large change's direction, and not its size. The other quantities are unchecked. No measured shift was compared for Ca. No measured shift was compared for Zr.", "limits": "There is no silicon channel, gate metal or fixed charge, and the layer was put at the interface by hand. The potentials have no explicit long-range electrostatics. PET-MAD's energies favour large dipoles more than r²SCAN's do, so it probably exaggerates differences between layers. The slab's free faces can set its gap. The melt's height is fixed by an assumed volume for each oxide, which the added thickness mostly repeats.", "note": "This is one small glass. Its step scatters from glass to glass by 0.6 to 1.2 V, depending on the layer, so only the mean of many is a prediction. A state's shares are as the DFT code divides it among the atoms, and another division would give other shares.", "zero_of_the_shifts": "The blank only adds HfO₂ to HfO₂, which should shift nothing, yet its vacuum step lies 0.26 ± 0.05 V from that of the stack with no layer, for an unknown cause. So the zero of these shifts is unsure by about that much, and those from the blank were mostly more negative than the measured ones.", "threshold_shift_of_all_cells_V": {"mean": -0.482, "standard_error": 0.075, "cells": 127, "mean_from_the_stack_with_no_layer": -0.213}, "r2SCAN": {"vacuum_step_hafnia_less_silica_eV": 0.461, "slab_gap_eV": 3.493, "highest_filled_state_shares": {"O": 0.96, "Si": 0.0, "Hf": 0.04, "Zr": 0.0, "Ca": 0.0}, "lowest_empty_state_shares": {"O": 0.34, "Si": 0.01, "Hf": 0.08, "Zr": 0.56, "Ca": 0.01}, "threshold_shift_V": -2.367, "largest_force_left_eV_per_angstrom": 0.078, "dopants": {"Ca": {"effective_coordination_number": 4.58, "oxygen_bond_angstrom": 2.325, "share_of_its_oxygens_on_Si": 0.37, "share_of_its_oxygens_on_Hf": 0.68}, "Zr": {"effective_coordination_number": 4.83, "oxygen_bond_angstrom": 2.046, "share_of_its_oxygens_on_Si": 0.39, "share_of_its_oxygens_on_Hf": 0.67}}, "Si_O_Si_bridges": 42, "oxygens_on_one_Si": 12, "O_O_bonds": 0}, "structure_from_the_learned_potentials": {"cell_angstrom": [10.5, 10.5, 29.0], "elements": "O O O O O Si O Si O O O O Si O Si O Si O Si O O O O Si O Si Si Si O Si O O O Si O Si Si O Si Si O O Si O O Si O Si O O O O O O O Si Si O O O O Si O O O O O O Si O O Si O Hf O O O O Hf Hf O O Hf O O Hf O O Hf O Hf O O O O O Hf O Hf O O O O O O O Hf O O O Hf Hf Hf O O Hf O Hf Hf O O O Hf Hf Hf O O O O O O Hf Hf Hf O O Hf O O O O O O Hf Zr O O Zr Ca O Zr O O O Ca Zr O Ca O O O O Ca O", "tags": "00010111010101100110000000010110111000000010110111001100010111111011110112222121121122112121222212112222122121122112121222111122211211121111121211111111111111111111", "positions_angstrom": [[1.98, 3.914, 7.962], [7.871, 2.614, 8.08], [5.545, 5.747, 6.584], [5.689, 8.376, 10.493], [4.013, 0.08, 6.004], [2.139, 1.678, 11.828], [4.113, 6.268, 10.12], [1.04, 4.44, 11.557], [9.98, 6.447, 5.202], [8.986, 8.973, 11.165], [4.756, 4.007, 8.351], [6.252, 0.21, 14.08], [0.583, 4.335, 8.691], [4.07, 8.15, 12.297], [4.155, 7.791, 10.722], [0.914, 9.46, 8.941], [7.845, 2.907, 6.465], [3.665, 1.793, 12.356], [2.311, 10.108, 9.458], [8.814, 4.104, 5.944], [8.344, 1.584, 5.629], [6.611, 7.559, 8.261], [1.002, 4.284, 5.548], [5.262, 9.753, 6.62], [1.362, 9.98, 6.428], [8.335, 0.04, 6.152], [10.143, 5.045, 6.042], [8.242, 10.272, 10.635], [5.351, 8.254, 5.996], [8.691, 4.435, 12.006], [2.048, 0.482, 10.771], [2.798, 0.661, 8.255], [10.235, 3.921, 12.449], [7.012, 1.26, 13.054], [6.033, 2.523, 12.818], [9.176, 7.733, 5.84], [5.084, 4.227, 6.782], [10.095, 8.07, 7.137], [2.203, 3.553, 6.374], [0.196, 9.522, 7.493], [6.27, 3.27, 6.214], [4.989, 9.603, 8.207], [4.601, 3.134, 12.398], [9.394, 0.018, 7.407], [9.05, 1.076, 10.103], [5.103, 4.902, 9.765], [2.123, 1.965, 6.069], [2.776, 5.29, 13.841], [7.427, 9.842, 9.272], [8.356, 3.503, 10.69], [6.756, 10.362, 6.491], [8.835, 9.25, 5.223], [3.359, 6.672, 14.388], [8.903, 5.976, 11.641], [10.26, 2.956, 8.864], [2.582, 0.539, 6.656], [6.294, 7.138, 6.714], [3.16, 8.782, 9.886], [7.734, 7.048, 6.033], [1.399, 7.157, 16.523], [7.735, 4.382, 13.318], [7.753, 4.134, 14.944], [6.602, 5.381, 9.747], [1.863, 5.481, 12.474], [1.847, 3.121, 11.126], [10.331, 5.324, 7.645], [4.71, 3.867, 10.973], [0.652, 5.122, 10.116], [8.805, 2.527, 9.44], [3.937, 4.173, 13.496], [3.7, 4.014, 5.966], [6.157, 8.918, 9.072], [8.919, 1.83, 20.199], [1.792, 7.286, 22.27], [5.29, 0.603, 23.798], [0.042, 0.917, 21.972], [5.289, 3.41, 23.736], [7.02, 7.859, 13.7], [8.793, 2.036, 22.265], [6.306, 3.435, 17.585], [6.964, 5.302, 15.776], [1.79, 0.604, 23.793], [3.688, 5.918, 19.185], [1.087, 1.498, 13.021], [5.294, 8.664, 23.744], [5.293, 7.288, 22.275], [0.298, 1.474, 18.202], [1.676, 1.881, 20.237], [3.543, 9.952, 23.369], [3.556, 5.719, 17.118], [0.044, 9.954, 23.368], [8.497, 7.127, 20.131], [3.542, 0.918, 21.978], [8.792, 5.851, 23.795], [5.287, 5.85, 23.798], [7.046, 8.696, 21.793], [7.19, 7.349, 15.807], [0.042, 6.17, 21.976], [2.513, 3.906, 16.863], [10.446, 9.423, 17.972], [1.79, 5.85, 23.791], [3.542, 6.171, 21.975], [1.788, 3.411, 23.731], [7.041, 6.171, 21.983], [5.395, 2.009, 20.186], [3.535, 3.44, 21.78], [0.039, 4.7, 23.36], [8.461, 1.677, 13.657], [0.042, 8.691, 21.79], [9.963, 6.842, 18.017], [1.225, 7.889, 18.51], [3.538, 4.7, 23.362], [5.291, 2.036, 22.269], [7.836, 4.332, 18.621], [4.234, 2.879, 17.433], [7.043, 9.954, 23.374], [5.329, 4.665, 19.043], [1.791, 2.035, 22.262], [7.06, 0.78, 19.757], [1.795, 8.662, 23.739], [8.791, 3.412, 23.734], [0.037, 3.442, 21.777], [3.843, 9.436, 19.684], [8.594, 8.338, 18.439], [0.063, 0.332, 19.778], [1.678, 9.49, 19.768], [7.04, 3.445, 21.783], [7.042, 0.921, 21.984], [8.794, 8.663, 23.747], [3.415, 7.979, 18.293], [5.25, 8.29, 15.518], [7.04, 4.701, 23.367], [6.964, 5.885, 19.608], [3.544, 2.382, 19.477], [1.596, 2.198, 15.837], [8.797, 0.604, 23.795], [1.096, 0.418, 16.702], [2.612, 4.142, 18.99], [5.199, 6.994, 20.142], [1.902, 6.725, 19.992], [3.44, 0.573, 18.691], [3.551, 8.694, 21.788], [8.637, 9.929, 19.655], [8.793, 7.29, 22.275], [10.426, 2.264, 14.417], [5.768, 9.795, 19.559], [1.757, 4.755, 15.019], [10.431, 5.814, 16.265], [9.121, 7.707, 12.985], [6.989, 2.884, 15.659], [3.337, 7.689, 16.147], [10.057, 0.608, 15.465], [7.134, 0.344, 11.706], [9.094, 6.908, 15.164], [7.744, 0.685, 15.96], [5.428, 8.887, 13.612], [2.451, 9.514, 16.175], [8.313, 6.68, 9.674], [7.907, 9.038, 16.634], [7.04, 7.008, 17.908], [0.63, 4.363, 17.426], [9.381, 3.994, 15.269], [10.257, 3.573, 19.386], [6.972, 1.604, 17.947]]}, "structure_after_r2SCAN": {"cell_angstrom": [10.5, 10.5, 29.0], "elements": "O O O O O Si O Si O O O O Si O Si O Si O Si O O O O Si O Si Si Si O Si O O O Si O Si Si O Si Si O O Si O O Si O Si O O O O O O O Si Si O O O O Si O O O O O O Si O O Si O Hf O O O O Hf Hf O O Hf O O Hf O O Hf O Hf O O O O O Hf O Hf O O O O O O O Hf O O O Hf Hf Hf O O Hf O Hf Hf O O O Hf Hf Hf O O O O O O Hf Hf Hf O O Hf O O O O O O Hf Zr O O Zr Ca O Zr O O O Ca Zr O Ca O O O O Ca O", "tags": "00010111010101100110000000010110111000000010110111001100010111111011110112222121121122112121222212112222122121122112121222111122211211121111121211111111111111111111", "positions_angstrom": [[1.98, 3.914, 7.962], [7.871, 2.614, 8.08], [5.545, 5.747, 6.584], [5.66, 8.346, 10.483], [4.013, 0.08, 6.004], [2.166, 1.575, 11.758], [4.143, 6.181, 10.074], [1.059, 4.309, 11.51], [9.98, 6.447, 5.202], [8.975, 8.865, 11.083], [4.756, 4.007, 8.351], [6.274, -0.117, 13.95], [0.583, 4.335, 8.691], [3.978, 8.001, 12.234], [4.136, 7.702, 10.666], [0.914, 9.46, 8.941], [7.845, 2.907, 6.465], [3.692, 1.693, 12.249], [2.348, 10.037, 9.419], [8.814, 4.104, 5.944], [8.344, 1.584, 5.629], [6.611, 7.559, 8.261], [1.002, 4.284, 5.548], [5.262, 9.753, 6.62], [1.362, 9.98, 6.428], [8.335, 0.04, 6.152], [10.143, 5.045, 6.042], [8.276, 10.2, 10.561], [5.351, 8.254, 5.996], [8.709, 4.32, 11.986], [2.11, 0.333, 10.767], [2.798, 0.661, 8.255], [10.255, 3.814, 12.383], [7.011, 1.017, 12.999], [6.047, 2.298, 12.82], [9.176, 7.733, 5.84], [5.084, 4.227, 6.782], [10.095, 8.07, 7.137], [2.203, 3.553, 6.374], [0.196, 9.522, 7.493], [6.27, 3.27, 6.214], [4.989, 9.603, 8.207], [4.673, 2.985, 12.356], [9.394, 0.018, 7.407], [9.101, 1.002, 10.038], [5.152, 4.846, 9.763], [2.123, 1.965, 6.069], [2.822, 5.053, 13.786], [7.443, 9.791, 9.208], [8.339, 3.411, 10.67], [6.756, 10.362, 6.491], [8.835, 9.25, 5.223], [3.404, 6.435, 14.312], [8.882, 5.877, 11.668], [10.26, 2.956, 8.864], [2.582, 0.539, 6.656], [6.294, 7.138, 6.714], [3.16, 8.667, 9.771], [7.734, 7.048, 6.033], [1.41, 6.788, 16.428], [7.744, 4.127, 13.263], [7.743, 3.758, 14.863], [6.642, 5.347, 9.71], [1.952, 5.29, 12.412], [1.833, 2.988, 11.019], [10.331, 5.324, 7.645], [4.824, 3.782, 10.967], [0.681, 5.091, 10.117], [8.82, 2.474, 9.425], [4.021, 3.98, 13.482], [3.7, 4.014, 5.966], [6.145, 8.902, 9.074], [8.855, 1.301, 20.012], [1.731, 6.671, 22.092], [5.229, -0.012, 23.62], [-0.019, 0.302, 21.794], [5.228, 2.795, 23.558], [6.986, 7.561, 13.592], [8.732, 1.421, 22.087], [6.253, 2.938, 17.44], [6.916, 4.884, 15.697], [1.729, -0.012, 23.615], [3.643, 5.43, 19.082], [1.113, 1.352, 12.934], [5.232, 8.048, 23.566], [5.232, 6.672, 22.096], [0.209, 1.051, 18.022], [1.617, 1.351, 20.057], [3.482, 9.337, 23.191], [3.548, 5.303, 17.017], [-0.018, 9.339, 23.19], [8.47, 6.548, 19.958], [3.48, 0.303, 21.8], [8.731, 5.236, 23.617], [5.226, 5.235, 23.62], [6.985, 8.08, 21.615], [7.156, 6.926, 15.684], [-0.02, 5.555, 21.798], [2.505, 3.505, 16.728], [10.446, 8.996, 17.834], [1.729, 5.235, 23.613], [3.48, 5.555, 21.797], [1.727, 2.796, 23.552], [6.98, 5.556, 21.804], [5.303, 1.416, 20.009], [3.474, 2.825, 21.602], [-0.022, 4.084, 23.182], [8.483, 1.368, 13.582], [-0.02, 8.076, 21.612], [9.941, 6.403, 17.855], [1.178, 7.432, 18.435], [3.477, 4.085, 23.184], [5.229, 1.421, 22.091], [7.781, 3.824, 18.448], [4.177, 2.414, 17.261], [6.982, 9.338, 23.196], [5.268, 4.126, 18.918], [1.729, 1.42, 22.084], [6.991, 0.243, 19.584], [1.734, 8.046, 23.561], [8.729, 2.797, 23.556], [-0.024, 2.826, 21.599], [3.755, 9.039, 19.596], [8.546, 7.826, 18.312], [-0.014, -0.133, 19.59], [1.606, 9.008, 19.696], [6.979, 2.829, 21.605], [6.981, 0.306, 21.806], [8.732, 8.047, 23.569], [3.352, 7.556, 18.245], [5.275, 7.944, 15.492], [6.979, 4.086, 23.189], [6.911, 5.362, 19.453], [3.476, 1.898, 19.307], [1.574, 1.809, 15.736], [8.735, -0.011, 23.617], [1.107, -0.0, 16.582], [2.555, 3.657, 18.838], [5.17, 6.444, 19.985], [1.835, 6.193, 19.852], [3.314, 0.102, 18.476], [3.489, 8.079, 21.61], [8.574, 9.403, 19.515], [8.732, 6.674, 22.097], [10.422, 1.922, 14.379], [5.693, 9.265, 19.358], [1.777, 4.441, 14.896], [10.452, 5.432, 16.11], [9.147, 7.624, 12.999], [6.997, 2.465, 15.522], [3.348, 7.353, 16.121], [10.095, 0.175, 15.303], [7.135, 0.265, 11.569], [9.066, 6.491, 15.015], [7.775, 0.231, 15.861], [5.375, 8.573, 13.603], [2.489, 9.146, 15.987], [8.303, 6.714, 9.757], [7.921, 8.579, 16.505], [6.99, 6.545, 17.772], [0.611, 3.97, 17.261], [9.365, 3.613, 15.191], [10.225, 3.092, 19.228], [6.918, 1.105, 17.786]]}, "run_times": ["melt and quench of 2 cells with the learned potential PET-MAD, 64 runs (164 atoms): 1,963 to 5,732 s each on 4 vCPUs (AMD EPYC, Intel Xeon).", "r²SCAN relaxation, 127 runs (164 atoms): 104 to 916 s each on 16 vCPUs (AMD EPYC, Intel Xeon).", "HSE06 single point, 4 runs (164 atoms): 477 to 692 s each on 16 vCPUs (AMD EPYC, Intel Xeon)."]}